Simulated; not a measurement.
{"formula": "Rb2BiNpSe4", "space_group": "P2/m", "property": "Bader charges", "method": {"name": "r²SCAN+rVV10, with Bader's analysis of the density", "program": "our DFT code", "known_error": "In our tests on over 100 crystals, our DFT code's and VASP's mean charges of an element differed by 0.01 e in the median, and by about 0.3 e at most, in perchlorates, where our DFT code's match a calculation with all the electrons."}, "notes": ["Sites are numbered by element in the order of the structure's list, and are given only where an element's atoms differ by 0.05 e or more.", "A Bader charge is not an oxidation state: in a salt it's usually smaller, and in an alloy it also counts how the atoms share the space.", "Our own script averages the atoms' charges, and gives any maximum of the density on a bond between two like atoms of a non-metal or metalloid to those atoms.", "The values leave out spin–orbit coupling.", "The remaining notes are on the crystal's structure and ground state.", "A partly filled 5f shell has several states in r²SCAN, and a calculation can end in one that is up to 0.1 eV per atom above the lowest, with another gap and another ranking of the magnetic orders.", "The ground state's moments on neptunium are the spins alone, without the orbital moments that spin–orbit coupling brings. The real moments on neptunium, and their order, may be quite different, or they may vanish.", "r²SCAN puts the filled 5f levels of neptunium too high and the empty ones too low, so the real gap may be much wider than r²SCAN's.", "The ground state's band edges weren't searched for again with spin–orbit coupling, so its gap with that may be too wide. The ground state's two gaps alone don't show whether spin–orbit coupling has inverted the bands.", "With spin–orbit coupling a gap in r²SCAN+rVV10 is usually too narrow, unless the bands are inverted, so it needn't be nearer the real one than the gap without.", "r²SCAN+rVV10 can choose the wrong magnetic order, or give one to a crystal that really has none."], "values": {"mean_charges_e": {"Rb": 0.79, "Bi": 1.19, "Np": 1.8, "Se": -1.14}, "charges_of_unlike_sites_e": {"Se1": -1.09, "Se2": -1.19}, "mean_basin_volumes_Å3": {"Rb": 28.6, "Bi": 24.3, "Np": 22.6, "Se": 37.8}}, "structure": {"cell": {"a": 7.485, "b": 4.313, "c": 8.287, "beta": 107.48}, "sites": [["Rb", "1a", 0, 0, 0], ["Rb", "1e", 0.5, 0.5, 0], ["Bi", "1f", 0, 0.5, 0.5], ["Np", "1g", 0.5, 0, 0.5], ["Se", "2m", 0.2355, 0, 0.7049], ["Se", "2n", 0.2668, 0.5, 0.2977]], "relaxed_in": "r²SCAN+rVV10", "starting_structure": "a calculated one from the Alexandria database"}, "ground_state": {"method": "r²SCAN+rVV10", "program": "our DFT code", "energy_above_hull_meV_per_atom": 0, "magnetic_order": "antiferromagnetic"}, "run_times": {"this_property": ["Our DFT code, r²SCAN+rVV10 single point with Bader charges (32 atoms, 48 k-points, spin-polarised): 34 min on 16 vCPUs (Intel Xeon)."]}}